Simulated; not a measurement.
{"molecule": "PMe2(OSiMe3)", "what": "The cross section and rate for the ionisation of dimethyl(trimethylsiloxy)phosphine by electrons, with its polarisability, in the gas", "formula": "C5H15OPSi", "ligands": {"Me": "methyl", "OSiMe3": "trimethylsiloxo"}, "about": "Each species is calculated as one molecule in vacuum, in its lowest form found. Molecules are chosen to fill series, and some have never been made.", "series": ["The ions of MMe2(OSiMe3), in the gas", "The ions of P(OSiMe3)X2, in the gas", "The ions of PMe2X, in the gas"], "method": {"structure": "The lowest form found of the neutral, a singlet, from starts that the learned potential OrbMol-v2 proposed. It was relaxed in ωB97X-D3(BJ), in PySCF.", "cross_section": "The binary-encounter-Bethe (BEB) model of Kim and Rudd (Phys. Rev. A 50, 3954), a formula with no fitted constant, on the binding and kinetic energies of Hartree–Fock orbitals from PySCF 2.15.1. Those are in def2-TZVP. The level with the largest share (96%) of the orbital that ωB97X-D3(BJ)'s ion lacks is moved to ωB97M-V's vertical ionisation energy, as is any that lies above that, and the others keep Hartree–Fock's energies, which are often too deep. The rates depend strongly on those levels, so they're rougher than the peak. It's the total over all the ions that a collision gives, but leaves out excitation followed by autoionisation. Orbitals of like energies are listed together. Atoms beyond Ne have that basis uncontracted, and SBKJC core potentials, after Huo and Kim (Chem. Phys. Lett. 319, 576). Ionisation from those cores is left out.", "on_G₀W₀'s_levels": "The same sum, on ωB97X-D3(BJ)'s orbitals in that basis, with their binding energies from PySCF's G₀W₀ (density-fitted, by analytic continuation), and with no level moved. Each estimates a band of the photoelectron spectrum, without spin–orbit coupling, though beyond about 20 eV a real band often breaks up into satellites. Levels that DFT puts deeper than 40 eV only keep DFT's energies, and are marked so. A level's make-up is Löwdin's, in the free atoms' orbitals.", "dipole_and_polarisability": "ωB97M-V without its VV10 term, in PySCF, with all electrons in x2c-TZVPPall and diffuse functions. The polarisability is the electronic part alone, from the dipole in small static fields."}, "checks_against_measurements": ["On 13 measured peak cross sections of main-group molecules (etchants, CO2 and halides of Si, Ga, Ge and Sn), BEB on Hartree–Fock's levels is off by a mean of 1.54 Å² (20.6%), and it misses the limits that were set beforehand (20% in values, 50% in their differences, and 85% of those with the right sign). Its mean signed error is -9.8%, and its largest is 3.71 Å². Its differences between related molecules are 38% off, and 10 of the 11 that are clearly not zero have the right sign. On those 13, BEB on G₀W₀'s levels is off by 22.7%, and misses the limits too. On 7 more (alcohols, oxides of nitrogen and C2H2), which are too few to judge, the two are off by 12.5% and 20.6%, or 16.1% and 19.5% with a rough value for SiMe4.", "The rates, and the cross sections away from the peak, aren't checked.", "On 240 measured photoelectron bands up to 20 eV, of 50 small closed-shell molecules with no metal (matched in order), G₀W₀ is off by a mean of 0.24 eV (1.6%) and at most 1.0 eV, which passes the limit of 3% that was set beforehand. On 58 measured first bands of closed shells, many with heavy atoms, G₀W₀ is off by a mean of 0.15 eV (1.3%) and at most 0.5 eV, which passes the limit of 3% that was set beforehand. Radicals' aren't checked.", "On 16 measured polarisabilities (of hydrides, halides, three metallocenes and OsO4), ωB97M-V is off by a mean of 0.31 Å³ (3.6%), which passes the limit of 6% that was set beforehand, as do its trends. It had no case like this one, so this counts as unchecked."], "vertical_ionisation_energy_eV": {"ωB97M-V": 8.33, "PBE0-D3(BJ)": 8.12, "r²SCAN-D4": 8.0, "B2GP-PLYP-D3(BJ)": 8.25, "CCSD(T)": 8.41}, "Hartree–Fock_orbitals_[binding_eV,kinetic_eV,electrons]": [[9.0, 25.4, 2, "moved to the ionisation energy"], [11.3, 37.7, 2], [11.6, 30.3, 2], [12.2, 31.4, 2], [14.0, 36.9, 4], [14.3, 26.7, 2], [14.4, 32.0, 2], [14.8, 26.5, 4], [15.0, 29.1, 2], [15.3, 25.4, 6], [15.9, 24.1, 2], [16.0, 35.4, 2], [16.2, 29.6, 2], [17.6, 31.1, 2], [20.7, 34.4, 2], [25.1, 33.2, 6], [26.1, 29.8, 2], [27.1, 28.7, 2], [36.3, 67.8, 2], [304.9, 435.9, 10], [559.0, 794.4, 2]], "BEB_cross_section_Å²": {"10 eV": 0.4, "12 eV": 0.957, "15 eV": 2.51, "20 eV": 7.49, "30 eV": 14.8, "50 eV": 20.8, "70 eV": 22.0, "100 eV": 21.4, "200 eV": 16.8, "500 eV": 9.79, "1000 eV": 5.91}, "its_peak": {"eV": 74, "Å²": 22.1}, "BEB_rate_coefficient_for_Maxwellian_electrons_m³_per_s": {"kT = 2 eV": {"value": 5.9e-16, "with_the_methods'_highest_and_lowest_ionisation_energies": [5.7e-16, 6.9e-16]}, "kT = 3 eV": {"value": 4.3e-15, "with_the_methods'_highest_and_lowest_ionisation_energies": [4.2e-15, 4.7e-15]}, "kT = 5 eV": {"value": 2.8e-14, "with_the_methods'_highest_and_lowest_ionisation_energies": [2.7e-14, 2.9e-14]}, "kT = 10 eV": {"value": 1.5e-13, "with_the_methods'_highest_and_lowest_ionisation_energies": [1.5e-13, 1.5e-13]}}, "on_G₀W₀'s_levels": {"G₀W₀_levels_[binding_eV,kinetic_eV,electrons,make-up]": [[8.5, 28.1, 2, "52% P 3p"], [10.3, 42.9, 2, "51% C 2p, 31% O 2p"], [10.8, 31.3, 2, "66% C 2p"], [11.4, 32.3, 2, "59% C 2p"], [12.7, 42.1, 2, "39% O 2p, 34% C 2p"], [12.9, 36.5, 2, "39% C 2p, 26% O 2p"], [13.3, 35.5, 2, "44% C 2p, 27% H 1s"], [13.6, 27.3, 2, "58% C 2p, 39% H 1s"], [14.0, 27.6, 6, "57% C 2p, 35% H 1s"], [14.4, 25.4, 6, "58% C 2p, 33% H 1s"], [14.6, 30.9, 2, "41% C 2p, 25% O 2p"], [14.9, 26.0, 4, "52% C 2p, 23% H 1s"], [16.0, 28.8, 2, "37% C 2p"], [18.6, 34.2, 2, "34% O 2p"], [22.2, 34.0, 6, "52% C 2s, 37% H 1s"], [22.9, 30.5, 2, "49% C 2s, 33% H 1s"], [23.6, 29.1, 2, "42% C 2s, 26% H 1s"], [30.4, 66.9, 2, "70% O 2s"], [279.0, 435.5, 10, "99% C 1s", "DFT's"], [522.6, 793.8, 2, "100% O 1s", "DFT's"]], "BEB_cross_section_Å²": {"10 eV": 0.311, "12 eV": 1.09, "15 eV": 3.35, "20 eV": 9.22, "30 eV": 17.4, "50 eV": 23.7, "70 eV": 24.8, "100 eV": 23.8, "200 eV": 18.6, "500 eV": 10.7, "1000 eV": 6.46}, "its_peak": {"eV": 70, "Å²": 24.8}, "BEB_rate_coefficient_for_Maxwellian_electrons_m³_per_s": {"kT = 2 eV": 6.6e-16, "kT = 3 eV": 5.1e-15, "kT = 5 eV": 3.3e-14, "kT = 10 eV": 1.7e-13}, "agreement": "Its first level, at 8.54 eV, is 2% above ωB97M-V's vertical ionisation energy. Its peak is 12% above that on Hartree–Fock's levels, and its rate at kT = 3 eV is 19% above theirs."}, "in_ωB97M-V": {"dipole_moment_D": 0.27, "mean_polarisability_Å³": 17.6}, "atoms_in_ωB97X-D3(BJ)_Å": "P 0.000 0.000 0.000; C -1.038 -0.888 1.217; H -1.669 -1.623 0.692; H -1.678 -0.189 1.779; H -0.392 -1.433 1.922; C -1.312 0.945 -0.856; H -1.932 1.505 -0.138; H -0.853 1.651 -1.564; H -1.948 0.251 -1.428; C 2.825 2.133 -0.592; Si 2.209 1.589 1.084; C 3.175 0.105 1.674; C 2.302 2.981 2.316; O 0.595 1.188 0.974; H 2.254 2.999 -0.962; H 3.888 2.422 -0.547; H 2.726 1.318 -1.327; H 3.080 -0.730 0.962; H 2.812 -0.239 2.656; H 4.246 0.346 1.774; H 3.344 3.314 2.453; H 1.710 3.847 1.978; H 1.913 2.666 3.297", "run_times": ["ωB97X-D3(BJ) relaxations of a neutral species, with its vibrations, and its single points in four functionals and with spin–orbit coupling, and its ions at that structure, its Hartree–Fock orbitals and its dipole in small fields, in PySCF (23 atoms): 806 s on 8 vCPUs (Intel Xeon).", "ωB97X-D3(BJ) single points of a neutral and its cation, with the neutral's Hartree–Fock orbitals and G0W0 levels, in PySCF (23 atoms): 185 s on 8 vCPUs (AMD EPYC)."]}